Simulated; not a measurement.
{"formula": "K3Ce3HfS8", "space_group": "R-3m", "property": "Bader charges", "method": {"name": "r²SCAN+rVV10, with Bader's analysis of the density", "program": "our DFT code", "known_error": "In our tests on over 100 crystals, our DFT code's and VASP's mean charges of an element differed by 0.01 e in the median, and by about 0.3 e at most, in perchlorates, where our DFT code's match a calculation with all the electrons."}, "notes": ["A Bader charge is not an oxidation state: in a salt it's usually smaller, and in an alloy it also counts how the atoms share the space.", "Our own script averages the atoms' charges, and gives any maximum of the density on a bond between two like atoms of a non-metal or metalloid to those atoms.", "The values leave out spin–orbit coupling.", "The remaining notes are on the crystal's structure and ground state.", "r²SCAN leaves the 4f electron of trivalent Ce at the Fermi level, which can make an insulator a metal. A partly filled 4f shell has several states in r²SCAN, and a calculation can end in one that is up to 0.1 eV per atom above the lowest.", "Beside the open 4f shell of trivalent Ce, Eu or Yb, the gap in r²SCAN+rVV10 usually opens at the 4f levels, and was 4 to 8 times too narrow in our tests on five oxides.", "r²SCAN+rVV10 can choose the wrong magnetic order, or give one to a crystal that really has none."], "caution": "The crystal's structure or ground state is in some doubt; see the notes after the results.", "structure": {"cell": {"a": 8.198, "c": 22.058}, "sites": [["K", "9d", 0.5, 0, 0.5], ["Ce", "9e", 0.5, 0, 0], ["Hf", "3a", 0, 0, 0], ["S", "6c", 0, 0, 0.2629], ["S", "18h", 0.1515, 0.8485, 0.0652]], "relaxed_in": "r²SCAN+rVV10", "starting_structure": "a calculated one from the Alexandria database"}, "values": {"mean_charges_e": {"K": 0.82, "Ce": 1.88, "Hf": 2.28, "S": -1.3}, "mean_basin_volumes_Å3": {"K": 21.5, "Ce": 20.6, "Hf": 12.6, "S": 34.1}}, "ground_state": {"method": "r²SCAN+rVV10", "program": "our DFT code", "energy_above_hull_meV_per_atom": 23, "magnetic_order": "ferrimagnetic", "kind_of_order_is_decided_in_this_method": false}, "notes_on_the_results": {"notes": ["The basins leave out 4% of the cell, where the density is under 0.001 electrons per bohr³.", "The remaining notes are on the crystal's structure and ground state.", "The magnetic order is undecided, since the states that were compared may fill their orbitals differently."]}, "run_times": {"this_property": ["Our DFT code, r²SCAN+rVV10 single point with Bader charges (15 atoms, 98 k-points, spin-polarised): 4.3 min on 16 vCPUs (Intel Xeon)."]}}